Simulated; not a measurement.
{"formula": "KNa2RuCl6", "space_group": "R3", "property": "magnetic ground state among collinear orders", "method": {"name": "r²SCAN+rVV10", "program": "dft", "known_error": "On insulators without a U in our tests, it told rightly whether a magnet has a net moment or is an antiferromagnet in 124 of 135, missed measured ordered moments by 0.4 μB on average, and gave an order to 9 of 22 that really have none. Its competing phases and elements may have used any of our builds. Put on one zero, their energies agreed within 0.13 meV per atom in nine of ten, but about one magnetic run in fifty ended in another state."}, "notes": ["The moments are spins alone, and a site's is that within a sphere whose radius is about 0.4 of its atom's shortest bond. That holds only a third to three quarters of a 4d or 5d ion's spin.", "Without a U, the gap in r²SCAN+rVV10 of a compound with moments on an open d shell can be several times too narrow."], "caution": "Some of these results are doubtful; see the notes after them.", "values": {"magnetic_order": "antiferromagnetic", "kind_of_order_is_decided_in_this_method": false, "net_moment_μB_per_formula_unit": 0.0, "site_moments_μB": {"Ru": [0.74, -0.74]}, "list_of_orders_from_another_structure_or_filling": [{"order": "the ground state's order (spins opposed in 2/3 of the Ru–Ru pairs at 6.83 Å and 1/3 at 7.31 Å)", "energy_meV_per_magnetic_atom": -171}, {"order": "spins opposed in 2/3 of the Ru–Ru pairs at 6.83 Å and 2/3 at 7.31 Å", "energy_meV_per_magnetic_atom": -171}, {"order": "parallel spins", "energy_meV_per_magnetic_atom": 0}, {"order": "spins opposed in none of the Ru–Ru pairs at 6.83 Å and all at 7.31 Å", "energy_meV_per_magnetic_atom": 21}]}, "structure": {"cell": {"a": 6.826, "c": 18.563}, "sites": [["K", "3a", 0, 0, 0], ["Na", "3a", 0, 0, 0.1906], ["Na", "3a", 0, 0, 0.7085], ["Ru", "3a", 0, 0, 0.5152], ["Cl", "9b", 0.0465, 0.3745, 0.1088], ["Cl", "9b", 0.0709, 0.6922, 0.2591]], "relaxed_in": "r²SCAN+rVV10", "starting_structure": "a calculated one from the Alexandria database"}, "ground_state": {"method": "r²SCAN+rVV10", "program": "dft", "energy_above_hull_meV_per_atom": 66}, "notes_on_the_results": {"notes": ["By their coarse meshes of k-points, the list's energies can be several meV off.", "The magnetic order is undecided, since the lowest states are too close to rank with confidence. One of them has a net moment of 1.0 μB per formula unit, and the values are for another. Spins are opposed in 2/3 of the Ru–Ru pairs at 6.83 Å and in 1/3 at 7.34 Å. The spins form alternating (101) layers, 5.6 Å apart. With its spins parallel, the net moment is 1.00 μB per formula unit, which counts the spin outside the spheres too.", "This is the lowest state found from seven collinear starts. The list's distances and energies, per Ru, are from rougher runs with fewer k-points, on the structure to which parallel spins first relaxed. With the two compared states relaxed and with the full k-points, this state lies 0.7 meV per Ru below parallel spins. The gap depends on the order: in r²SCAN+rVV10 and on the same k-points, another state, with a net moment of 1.0 μB per formula unit, has a gap that is 0.11 eV narrower. The list leaves out the state without moments, which lies at +163. In the list, the states at 0 and +21 are metals.", "Parallel spins gain 178 meV per Ru on leaving the crystal's symmetry, under which the electrons share a degenerate level's orbitals equally. That comes from filling some of those orbitals rather than others, together with the distortion, and mostly from the filling if the atoms hardly move. The comparison of the orders allows for it.", "In its magnetic order, a distortion strains the crystal by up to 0.8% and shifts atoms by up to 0.03 Å, which is averaged out in the structure that is given.", "The list is from before parallel spins gained 178 meV per Ru, so its differences hold much of that gain, and aren't couplings of the spins.", "The ground state leaves out spin–orbit coupling, which is strong on Ru, and can change or remove the moments, and with them the order and any gap."]}}